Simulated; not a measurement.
{"formula": "Ba3Ag4Al4", "space_group": "Cmcm", "property": "electric field gradients and quadrupole couplings", "method": {"name": "r²SCAN", "program": "dft", "known_error": "In our tests on 74 crystals, 83 quadrupole couplings of various elements lay typically 10% from the measured ones, and within 25% four times in five, though small ones can be far off."}, "notes": ["The gradients are for atoms at rest. Vzz is the tensor's principal value of largest size. A coupling is the size of eQVzz/h, for the isotope's tabulated quadrupole moment Q (Stone, IAEA, INDC(NDS)-0833, 2021). A site's number counts its element's sites in the structure's order."], "caution": "Some of these results are doubtful; see the notes after them.", "structure": {"cell": {"a": 10.662, "b": 8.505, "c": 12.833}, "sites": [["Ba", "4c", 0, 0.0775, 0.25], ["Ba", "8e", 0.2147, 0, 0], ["Ag", "8f", 0, 0.3679, 0.0755], ["Ag", "8g", 0.1969, 0.7562, 0.25], ["Al", "8f", 0, 0.3122, 0.6262], ["Al", "8g", 0.1284, 0.462, 0.25]], "relaxed_in": "r²SCAN", "starting_structure": "a guess, made by putting other elements into another crystal's structure, and relaxing or resizing it with learned potentials"}, "values": {"sites": {"Ba1": {"Vzz_1e21_V_per_m2": -20.0, "asymmetry": 0.82, "isotope": "137Ba", "quadrupole_coupling_size_MHz": 114, "highest_NQR_line_MHz": 63.2}, "Ba2": {"Vzz_1e21_V_per_m2": 5.28, "asymmetry": 0.83, "isotope": "137Ba", "quadrupole_coupling_size_MHz": 30.1, "highest_NQR_line_MHz": 16.7}, "Ag1": {"Vzz_1e21_V_per_m2": -10.7, "asymmetry": 0.88}, "Ag2": {"Vzz_1e21_V_per_m2": 8.89, "asymmetry": 0.82}, "Al1": {"Vzz_1e21_V_per_m2": 0.56, "asymmetry": 0.93, "Vzz_axis": "at 72° to its shortest bond (to Ag)", "isotope": "27Al", "quadrupole_coupling_size_MHz": 1.97, "highest_NQR_line_MHz": 0.527}, "Al2": {"Vzz_1e21_V_per_m2": 1.3, "asymmetry": 0.71, "Vzz_axis": "along c", "isotope": "27Al", "quadrupole_coupling_size_MHz": 4.6, "highest_NQR_line_MHz": 1.28}}}, "ground_state": {"method": "r²SCAN", "program": "dft", "energy_above_hull_meV_per_atom": 15, "magnetic_order": "none"}, "notes_on_the_results": {"notes": ["By Löwdin's projections, Al1's p orbital along the axis of Vzz holds 0.79 electrons, and the two across it 0.85 each on average; Al2's p orbital along the axis of Vzz holds 0.80 electrons, and the two across it 0.86 each on average. These counts move charge from anions to cations, so they compare only between sites with like neighbours, and to about 0.03 electron. In our tests an imbalance of under 0.2 electron followed the gradient poorly.", "At Ba1, Ba2, Ag1 and Ag2, a coarser mesh of k-points may change the gradient by up to a quarter, or by 0.04 × 10²¹ V/m² where it is small.", "Where the asymmetry is near 1, Vzz's sign and axis say little."]}, "run_times": {"this_property": ["r²SCAN single point with electric field gradients, 2 runs (22 atoms): 12 s (144 k-points) and 36 s (400 k-points) on 16 vCPUs (AMD EPYC).", "r²SCAN single point (22 atoms, 144 k-points): 31 s on 16 vCPUs (Intel Xeon).", "Together these used 21 vCPU-minutes."]}}